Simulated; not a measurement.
{"material": "amorphous Ta₄₄Ti₃₀Si₂₁La₅ oxide", "family": "optical oxide films and glasses", "design": {"base": "Ta", "second": "La", "second_percent": 5, "third": "Ti", "third_percent": 30, "fourth": "Si", "fourth_percent": 21}, "nominal_atomic_percent": {"La": 1.56, "O": 68.7, "Si": 6.57, "Ta": 13.77, "Ti": 9.39}, "method": "The learned potential PET-MAD-S 1.6 cooled 6 melts of about 100 atoms (starting temperature 4100 to 4400 K) at 91 to 97 K/ps, with its pressure corrected to DFT's, to 45% of their starting temperature, and then to 300 K in a few ps. r²SCAN+rVV10 then relaxed each glass's atoms and volume at 0 K. Springs kept the hot anions from pairing. So fast a quench leaves more disorder than a real glass has, and the composition may really crystallise or unmix. VASP then calculated the cells in r²SCAN+rVV10 at one k-point, without spin. A cell counts as relaxed if no force is over 0.15 eV/Å. A learned potential proposes how the ions follow a strain or a field, and directions in which it slides are pinned. That can leave one cell's modulus a fifth too high. The moduli are Voigt's averages, an upper bound. Neighbours are counted within 1.32 times the cation's usual distance to its three nearest anions, and their means are over the cations. The mean bond length averages each kind of bond's median. The formation energy is from the elements' crystals and molecules, whose runs had their own cutoff and k-meshes, with no correction. The electrons' responses are plain r²SCAN's. The spectrum is of independent electrons on a finer mesh, with the empty bands raised by HSE06's shift. Tauc's line is fitted where α is 30,000 to 200,000 per cm, and no gap is given where it ends well below the cells' lowest transitions. The index is at 633 nm, from ε∞ in a finite field, with that spectrum's dispersion.", "check_against_measurements": {"summary": "Against measurements on dense films and bulk glasses of oxides and oxynitrides, this method's mean error, and its root-mean-square error in a change, were: density 1% low and 5% (45 cases); Young's modulus 18% low and 21% (29 cases); index 1% high and 3% (34 cases); dielectric constant κ 3% low and 37% (76 cases); Tauc gap 13% low and 23% (31 cases, and 1 with no value). Over amorphous materials of all sorts, they were 1% high and 2% for 50 bond lengths, and 1% high and 13% for 53 coordination numbers. No formation energy or thermal conductivity was compared.", "properties": {"density": {"bar": "met", "least_change_taken_as_resolved": "12%"}, "Young's modulus": {"bar": "missed, with an error in a change of 21% (23% among films), against a bar of 11% and 64% for predicting no change", "least_change_taken_as_resolved": "26%"}, "refractive index": {"bar": "missed, with an error in a change of 4.1% among films, against a bar of 3.5% and 19% for predicting no change", "least_change_taken_as_resolved": "7%"}, "dielectric constant κ": {"bar": "missed, with an error in a change of 37% (45% among films), against a bar of 15% and 90% for predicting no change", "least_change_taken_as_resolved": "57%"}, "Tauc gap": {"bar": "missed, with an error in a change of 23%, against a bar of 9% and 39% for predicting no change", "least_change_taken_as_resolved": "26%"}, "mean bond length": {"bar": "missed, with an error in a change of 2.7% among films, against a bar of 2% and 22% for predicting no change", "least_change_taken_as_resolved": "4%"}, "mean coordination number": {"bar": "missed, with an error in a change of 13% (15% among films), against a bar of 10% and 69% for predicting no change", "least_change_taken_as_resolved": "17%"}}}, "density_g_per_cm3": {"mean": 5.578, "standard_error": 0.09, "cells": 6}, "youngs_modulus_gpa": {"mean": 89.812, "standard_error": 3.449, "cells": 6}, "refractive_index": {"mean": 2.052, "standard_error": 0.002, "cells": 4}, "static_dielectric_constant": {"mean": 18.144, "standard_error": 1.64, "cells": 4}, "tauc_gap_ev": {"mean": 4.465, "standard_error": 0.054, "cells": 4}, "mean_coordination": {"mean": 5.337, "standard_error": 0.071, "cells": 6}, "mean_bond_length_angstrom": {"mean": 1.931, "standard_error": 0.012, "cells": 6}, "formation_energy_ev_per_atom": {"mean": -3.118, "standard_error": 0.007, "cells": 6}, "reuss_lower_bound_on_youngs_modulus_gpa": 67.73, "neighbours": {"La": {"O": {"number": 7.6, "median_distance_angstrom": 2.56}}, "O": {"La": {"number": 0.185, "median_distance_angstrom": 2.56}, "Si": {"number": 0.383, "median_distance_angstrom": 1.628}, "Ta": {"number": 1.149, "median_distance_angstrom": 1.955}, "Ti": {"number": 0.717, "median_distance_angstrom": 1.891}}, "Si": {"O": {"number": 4.026, "median_distance_angstrom": 1.628}}, "Ta": {"O": {"number": 5.744, "median_distance_angstrom": 1.955}}, "Ti": {"O": {"number": 5.25, "median_distance_angstrom": 1.891}}}, "spectrum": {"note": "Near and below the gap it includes the defect states that so fast a quench leaves.", "photon_energy_ev": [3.5, 4.0, 4.5, 5.0, 5.5, 6.0, 6.5, 7.0, 7.5], "epsilon_2": [0.0, 0.0, 0.056, 0.784, 2.524, 3.653, 4.385, 4.646, 4.55]}, "notes_on_the_results": {"remarks": ["HSE06's highest filled and lowest empty levels at Γ, which may be a defect's, lie 4.17, 4.13, 4.53, 4.35 eV apart in the cells. It puts the six levels on each side of the gap 1.20 eV further apart, on average, than r²SCAN does.", "Tauc's line is fitted to the cells' mean r²SCAN spectrum of independent electrons, raised by that much, where α is 30,000 to 200,000 cm⁻¹. α first reaches 10,000 cm⁻¹ at 4.60 eV and 100,000 cm⁻¹ at 5.10 eV.", "The cells' own indices are 2.053, 2.047, 2.049, 2.058, and those cells' mean density is 5.597 g/cm³."]}, "run_times": ["melt and quench on the learned potential PET-MAD-S 1.6 (with VASP's single points, to correct its pressure), 6 runs (96 to 102 atoms): 5,563 to 8,543 s each on 4 vCPUs (AMD EPYC, Intel Xeon).", "r²SCAN+rVV10 relaxation in VASP, 6 runs (96 to 102 atoms): 880 to 2,729 s each on 16 vCPUs (AMD EPYC).", "r²SCAN response to a field in VASP, 4 runs (96 to 102 atoms): 1,698 to 3,211 s each on 16 vCPUs (AMD EPYC, Intel Xeon).", "r²SCAN+rVV10 force constants in VASP, 4 runs (96 to 102 atoms): 815 to 1,132 s each on 16 vCPUs (AMD EPYC, Intel Xeon).", "r²SCAN+rVV10 elastic constants in VASP, 6 runs (96 to 102 atoms): 1,211 to 3,694 s each on 16 vCPUs (AMD EPYC).", "HSE06 levels in VASP, 4 runs (96 to 102 atoms): 177 to 398 s each on 16 vCPUs (AMD EPYC, Intel Xeon).", "r²SCAN optical spectrum in VASP, 4 runs (96 to 102 atoms): 564 to 1,026 s each on 16 vCPUs (AMD EPYC, Intel Xeon).", "r²SCAN response to a field in VASP (again, by damped steps, as the Born charges had missed their sum rule) (102 atoms): 4,417 s on 16 vCPUs (AMD EPYC)."]}